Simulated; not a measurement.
{"subject": "Segregation of Mo in place of Al to the Σ3 (112)[1-10] symmetric tilt boundary of RhAl (CsCl type)", "series": ["Guests in place of Al at the Σ3 (112)[1-10] symmetric tilt boundary of RhAl (CsCl type), in which the guest changes", "Mo in place of Al at the grain boundaries of RhAl (CsCl type), in which the boundary changes"], "method": "Plane-wave PAW r²SCAN, at a cutoff of 450 eV, with no spin–orbit coupling, zero-point energy or entropy. The periodic cell has 192 sites and one guest for every 0.87 nm² of the boundary, 9.9 Å from its images. Its size is fixed, and its second boundary, whose atoms are held, is 14.8 Å away. The learned potential PET-MAD proposed forms at the boundary from 30 starts. r²SCAN relaxed 3 of those forms, mostly the likeliest to be lowest. The perfect crystal, in a cell of 128 sites, was searched likewise. Throughout, the perfect crystal included, the guest replaces one Al atom. It may prefer another sort of site, which isn't compared here. A guest beside a vacancy wasn't tried, and a large one may lie lower there. Relaxations ran to 0.015 eV/Å, looser than the program's default, on 4 k-points with a Gaussian smearing of 0.25 eV. Each energy is a single point on 22 k-points, at a smearing of 0.15 eV, with a search for lower electronic states, extrapolated to no smearing. In those the program solves a few k-points and interpolates to the rest, which isn't its default, and the search's trials take a coarser mesh. The other cells' meshes are about as dense. The other methods are such single points on r²SCAN's lowest structures, scaled to their own volume of RhAl: PBEsol (360 eV, lengths × 0.9977) and RPBE (360 eV, lengths × 1.0142). Neighbours are an element's atoms up to 1.25 times as far as its nearest. A segregation energy is a form's energy less that of the guest's lowest form in the perfect crystal, so a negative one means that the boundary binds it. Whether the guest would dissolve or precipitate isn't tested.", "known_errors": "In our tests on 6 cases in conducting compounds, twice the area moved the lowest segregation energy by 0.03 eV on average (3% of the mean size, and at most 0.05 eV), and the change in the work of separation by 0.02 eV on average (2% of the mean size, and at most 0.03 eV). Harder searches on other potentials found a form over 0.05 eV lower, in the bulk or at the boundary, in 1 of 20 random cases, and on the faces in 1 of 20. The wider cells were of NiAl, RuAl and TiN, the searches were in those, ZrN and TaN, and neither had a silicide or an antisite.", "lab_check": "Too few measurements could be compared to pass or fail our segregation energies in conducting compounds. Against the only one, a loosely measured free energy in NiAl, r²SCAN bound the guest too strongly, by 438% of the measured size.", "clean_boundary": {"method": "r²SCAN", "crystal": "CsCl type", "sigma": 3, "disorientation_deg": 60.0, "energy_J_m2": 0.646, "excess_volume_A": 0.18, "work_of_separation_J_m2": 3.93, "roomiest_hole_radius_A": 1.9, "roomiest_hole_radius_in_the_bulk_A": 1.67, "repeat_in_coincidence_cells": 1, "found_by": "A search of 1,212 trials on interatomic potentials, ranked by the learned PET-MAD, varied the grains' slide, the boundary's number of atoms and its repeat, at the crystal's composition. r²SCAN relaxed the lowest candidates, and this is the lowest of those that ended soundly, or the simplest that ties with it."}, "in_the_perfect_crystal": [{"form": "in place of Al", "r²SCAN": {"site_without_the_guest": {"neighbours": "8 Rh at a mean 2.58 Å and 6 Al at a mean 2.98 Å", "Voronoi_volume_A3": 13.2}, "guest_to_neighbours_A": {"Rh": [2.63, 2.63, 2.63, 2.63, 2.63, 2.63, 2.63, 2.63], "Al": [2.97, 2.97, 2.97, 2.97, 2.97, 2.97]}, "guest_Voronoi_volume_A3": 13.8, "largest_move_of_the_host_A": 0.05, "guest_Bader_charge_e": 0.71, "guest_Hirshfeld_moment_muB": 1.49}, "PBEsol": {"guest_Hirshfeld_moment_muB": 1.04}, "RPBE": {"guest_Hirshfeld_moment_muB": 1.27}}], "at_the_boundary": [{"form": "in place of Al, 1.3 Å from the plane", "such_places_per_nm2": 9.2, "r²SCAN": {"site_without_the_guest": {"neighbours": "7 Rh at a mean 2.59 Å and 6 Al at a mean 2.93 Å", "Voronoi_volume_A3": 13.7}, "guest_to_neighbours_A": {"Rh": [2.56, 2.67, 2.67, 2.67, 2.7, 2.7, 2.74], "Al": [2.58, 2.89, 2.89, 3.04, 3.04, 3.08]}, "guest_Voronoi_volume_A3": 14.4, "largest_move_of_the_host_A": 0.11, "guest_Bader_charge_e": 0.42, "guest_Hirshfeld_moment_muB": 1.22, "segregation_energy_eV": -0.64}, "PBEsol": {"guest_Hirshfeld_moment_muB": 0.58}, "RPBE": {"guest_Hirshfeld_moment_muB": 0.91}}, {"form": "in place of Al, on the plane (the roomiest site)", "such_places_per_nm2": 4.6, "r²SCAN": {"site_without_the_guest": {"neighbours": "8 Rh at a mean 2.64 Å and 6 Al at a mean 3.03 Å", "Voronoi_volume_A3": 14.2}, "guest_to_neighbours_A": {"Rh": [2.52, 2.63, 2.63, 2.64, 2.64, 2.65, 2.66, 2.66], "Al": [3.02, 3.02, 3.02, 3.02, 3.12, 3.12]}, "guest_Voronoi_volume_A3": 14.1, "largest_move_of_the_host_A": 0.07, "guest_Bader_charge_e": 0.92, "guest_Hirshfeld_moment_muB": 0.0, "segregation_energy_eV": -0.56}}, {"form": "in place of Al, 2.5 Å from the plane (the tightest site)", "such_places_per_nm2": 9.2, "r²SCAN": {"site_without_the_guest": {"neighbours": "8 Rh at a mean 2.59 Å and 6 Al at a mean 2.98 Å", "Voronoi_volume_A3": 13.3}, "guest_to_neighbours_A": {"Rh": [2.52, 2.52, 2.59, 2.6, 2.61, 2.67, 2.67, 2.69], "Al": [2.95, 2.95, 3.0, 3.03, 3.03, 3.07]}, "guest_Voronoi_volume_A3": 13.6, "largest_move_of_the_host_A": 0.07, "guest_Bader_charge_e": 0.93, "guest_Hirshfeld_moment_muB": 0.0, "segregation_energy_eV": -0.28}}], "lowest_form": {"segregation_energy_eV": {"r²SCAN": -0.64, "PBEsol": -0.66, "RPBE": -0.59}, "agreement": "The methods agree on the sign. In r²SCAN, PBEsol and RPBE the boundary binds the guest. They span 0.07 eV, or 11% of the largest."}, "cohesion": {"method": "The cell is parted at the weakest cut that was found for the clean boundary (others may be as weak) by 13 Å of vacuum, with a dipole correction, and relaxed. The change in the work of separation is the guest's energy on the faces less that in its lowest form at the boundary (Rice and Wang's measure), so a positive one strengthens it and a negative one embrittles it. This is ideal brittle parting, with no plasticity, and it matters only as far as the guest gathers there. r²SCAN relaxed 3 of the potential's forms on the faces.", "lab_check": "Too few measurements could be compared to pass or fail our changes to cohesion in conducting compounds. r²SCAN had the right sign for 0 of 2 guests that mechanical tests find to strengthen NiAl's boundaries, or for 2 of 2 with the guest left where the cut finds it. No other compound was checked.", "with_the_guest_in_its_lowest_form_on_or_just_under_either_face": {"form": "in place of Al, 0.9 Å beneath the outermost plane of a face that ends in Al and Rh, though open to the vacuum", "r²SCAN": {"site_without_the_guest": {"neighbours": "7 Rh at a mean 2.59 Å and 5 Al at a mean 2.98 Å"}, "guest_to_neighbours_A": {"Rh": [2.43, 2.43, 2.52, 2.68, 2.75, 2.75, 2.76], "Al": [2.89, 2.9, 3.08, 3.09, 3.14]}, "largest_move_of_the_host_A": 0.05, "guest_Bader_charge_e": 0.92, "guest_Hirshfeld_moment_muB": 0.0, "change_in_work_function_eV": 0.04, "segregation_energy_eV": -1.18}, "PBEsol": {"guest_Hirshfeld_moment_muB": 0.0}, "RPBE": {"guest_Hirshfeld_moment_muB": 0.0}, "change_in_work_of_separation_eV_per_guest": {"r²SCAN": -0.54, "PBEsol": -0.65, "RPBE": -0.49}, "at_this_coverage": {"r²SCAN": {"J_m2": -0.1, "percent_of_the_clean_work": -2.5}}, "agreement": "The methods agree on the sign. In r²SCAN, PBEsol and RPBE it lowers the work of separation of the boundary. They span 0.16 eV, or 25% of the largest."}, "with_the_guest_left_where_that_cut_finds_it": "the same form"}, "structure": {"about": "The lowest form at the boundary, relaxed in r²SCAN, in Å, from the guest outwards. The boundary is normal to z.", "cell": [[8.425, 5.159, 0.0], [-8.425, 5.159, 0.0], [0.0, 0.0, 29.547]], "atoms": "Mo 0.00 0.00 0.00; Rh 0.00 2.55 -0.28; Al 0.00 -0.21 2.57; Rh -2.14 0.80 -1.39; Rh 2.14 0.80 -1.39; Rh 0.00 -2.66 -0.21; Rh -2.20 -1.02 1.20; Rh 2.20 -1.02 1.20; Rh 0.00 -0.90 -2.59; Al -2.13 1.58 1.16; Al 2.13 1.58 1.15; Al -2.09 -1.77 -1.31; Al 2.09 -1.77 -1.31; Al 0.00 1.66 -2.59; Rh 0.00 2.38 2.50; Rh 0.00 -2.74 2.54; Al 2.12 3.38 -1.34; Al -2.12 3.38 -1.34; Al -4.22 -0.10 -0.18; Al 4.22 -0.10 -0.18; Al -2.11 -3.57 1.16; Rh 2.11 0.70 3.69; Rh -2.11 0.70 3.69; Al 2.11 -3.57 1.16; Al 0.00 -3.49 -2.57; Al 2.10 -0.06 -3.79; Al -2.10 -0.06 -3.79; Al 2.12 -1.87 3.65; Al -2.12 -1.87 3.65; Rh -4.21 2.50 -0.23; Rh 4.22 2.50 -0.23; Al -4.23 -0.17 2.51; Al 4.23 -0.17 2.51; Rh 0.00 4.26 -2.63; Rh 2.11 2.52 -3.82; Rh -2.11 2.52 -3.82; Rh -4.21 -0.92 -2.63; Rh 4.21 -0.92 -2.63; Rh 0.00 -1.00 4.95; Rh 2.10 -2.64 -3.80; Rh -2.10 -2.64 -3.80; Rh 0.00 0.80 -5.03; Al 0.00 5.09 -0.18; Al 0.00 1.57 4.89; Al 4.23 1.66 -2.59; Al -4.23 1.66 -2.59; Al 0.00 -1.78 -5.01; Al -2.10 3.29 3.63; Al 2.10 3.29 3.63; Rh -4.20 2.42 2.54; Rh 4.20 2.42 2.54; Al 0.00 4.97 2.49; Al 0.00 3.38 -5.02; Al 0.00 -3.58 4.89; Rh 0.00 4.15 4.92; Al 2.11 -0.13 6.11; Al -2.11 -0.13 6.11; Rh -6.32 -0.99 1.15; Rh 6.32 -0.99 1.15; Rh -6.32 0.78 -1.36; Rh 6.32 0.78 -1.36; Rh 4.22 -1.00 4.94; Rh -4.22 -1.00 4.94; Rh 4.21 0.80 -5.03; Rh -4.21 0.80 -5.03; Rh 2.10 -0.92 -6.24; Rh -2.11 -0.92 -6.24; Rh 0.00 -4.35 -5.02; Al 4.21 1.58 4.89; Al -4.21 1.58 4.89; Al 2.10 1.66 -6.24; Al -2.11 1.66 -6.24; Al 4.21 -1.78 -5.02; Al -4.21 -1.78 -5.02; Rh 2.10 2.45 6.12; Rh -2.11 2.45 6.12; Rh 2.10 -2.71 6.12; Rh -2.11 -2.71 6.12; Rh -6.32 0.70 3.68; Rh 6.32 0.70 3.68; Al 6.32 -0.06 -3.80; Al -6.32 -0.06 -3.80; Rh 0.00 0.74 7.34; Al 0.00 -0.06 -7.45; Al 2.10 -3.50 -6.23; Al -2.11 -3.50 -6.23; Al 0.00 -1.85 7.34; Rh 0.00 2.52 -7.45; Rh 0.00 -2.64 -7.44; Al 0.00 3.31 7.33; Rh 4.21 0.74 7.34; Rh -4.21 0.74 7.34; Al 4.21 -0.06 -7.45; Al -4.22 -0.06 -7.45; Rh 0.00 -4.42 7.33; Al 4.21 -1.84 7.34; Al -4.22 -1.84 7.34; Al 6.32 -0.13 6.10; Al -6.32 -0.13 6.10; Rh 2.10 -0.97 8.55; Rh -2.11 -0.97 8.55; Rh 4.21 2.52 -7.44; Rh -4.22 2.52 -7.44; Rh 6.32 -0.92 -6.24; Rh -6.32 -0.92 -6.24; Al 2.10 1.61 8.55; Al -2.11 1.61 8.55; Rh 2.10 0.80 -8.67; Rh -2.11 0.80 -8.67; Al 0.00 5.10 -7.45; Al 2.10 -1.78 -8.67; Al -2.11 -1.78 -8.67; Al 2.10 -3.55 8.55; Al -2.11 -3.55 8.55; Al 2.10 3.38 -8.68; Al -2.11 3.38 -8.68; Al 0.00 -0.10 9.76; Rh -0.01 -0.92 -9.84; Al -0.01 1.66 -9.89; Rh 0.00 2.47 9.76; Rh 0.00 -2.69 9.76; Al -0.01 -3.50 -9.89; Al 4.21 -0.10 9.76; Al -4.22 -0.10 9.76; Rh 6.32 -0.97 8.55; Rh -6.32 -0.97 8.55; Rh -0.01 4.24 -9.84; Rh 4.21 -0.92 -9.84; Rh -4.22 -0.92 -9.84; Rh 6.31 0.80 -8.67; Rh -6.32 0.80 -8.67; Al 4.21 1.66 -9.89; Al -4.22 1.66 -9.89; Rh 4.21 2.47 9.76; Rh -4.22 2.47 9.76; Al 0.00 5.06 9.76; Rh 2.10 0.77 10.98; Rh -2.11 0.77 10.98; Al 2.10 -0.06 -11.14; Al 2.10 -1.82 10.99; Al -2.11 -0.06 -11.14; Al -2.11 -1.82 10.99; Rh 2.10 2.53 -11.11; Rh -2.11 2.53 -11.11; Rh 2.10 -2.63 -11.11; Rh -2.11 -2.63 -11.11; Al 2.10 3.34 10.99; Al -2.11 3.34 10.99; Rh -0.01 -0.95 12.16; Rh -0.01 0.80 -12.24; Al -0.01 1.64 12.20; Al -0.01 -1.76 -12.28; Rh 6.31 0.77 10.98; Rh -6.32 0.77 10.98; Al -0.01 -3.52 12.21; Al -0.01 3.40 -12.28; Al 6.31 -0.06 -11.14; Al -6.33 -0.06 -11.14; Rh -0.01 4.21 12.16; Rh 4.21 -0.95 12.16; Rh -4.22 -0.95 12.16; Rh 4.20 0.80 -12.24; Rh -4.22 0.80 -12.24; Rh -0.01 -4.36 -12.24; Al 4.21 1.64 12.20; Al -4.22 1.64 12.20; Al 4.20 -1.76 -12.28; Al -4.22 -1.76 -12.28; Al 2.10 -0.07 13.45; Al -2.11 -0.07 13.45; Rh 2.10 -0.90 -13.62; Rh -2.11 -0.90 -13.62; Rh 2.10 2.52 13.42; Rh -2.11 2.52 13.42; Rh 2.10 -2.64 13.42; Rh -2.11 -2.64 13.42; Al 2.10 1.68 -13.62; Al -2.11 1.68 -13.62; Al 2.10 -3.48 -13.62; Al -2.11 -3.48 -13.62; Rh -0.01 0.80 14.56; Al -0.01 -1.76 14.59; Al 6.31 -0.07 13.45; Al -6.33 -0.07 13.45; Al -0.01 3.40 14.59; Rh 6.31 -0.90 -13.62; Rh -6.33 -0.90 -13.62; Rh 4.20 0.80 14.56; Rh -4.22 0.80 14.56; Rh -0.01 -4.36 14.56; Al 4.20 -1.76 14.59; Al -4.22 -1.76 14.59"}, "run_times": ["relaxations with the learned potential PET-MAD, which propose the guest's sites, 3 runs (128 to 192 atoms): 59 to 193 s each on 16 vCPUs (AMD EPYC, Intel Xeon).", "r²SCAN relaxation, 8 runs (128 to 192 atoms): 104 to 542 s each on 8 vCPUs (AMD EPYC, Intel Xeon).", "r²SCAN single point, with a search for lower electronic states, in the DFT code, 3 runs (128 to 192 atoms): 32 to 71 s each on one H100.", "r²SCAN single point, with a search for lower electronic states, in the DFT code, 5 runs (128 to 192 atoms): 397 to 3,565 s each on 16 vCPUs (Intel Xeon).", "PBEsol stresses of the perfect crystal, for its lattice, in the DFT code (2 atoms): 10 s on 16 vCPUs (AMD EPYC).", "PBEsol single point, with a search for lower electronic states, in the DFT code, 6 runs (128 to 192 atoms): 18 to 42 s each on one H100.", "RPBE stresses of the perfect crystal, for its lattice, in the DFT code (2 atoms): 8 s on 16 vCPUs (AMD EPYC).", "RPBE single point, with a search for lower electronic states, in the DFT code, 4 runs (128 to 192 atoms): 19 to 38 s each on one H100.", "RPBE single point, with a search for lower electronic states, in the DFT code, 2 runs (128 to 192 atoms): 17 to 28 s each on one H200.", "r²SCAN single point, with a search for lower electronic states, in the DFT code, 2 runs (192 atoms): 46 to 66 s each on one H200.", "r²SCAN relaxation, 6 runs (192 atoms): 14 to 21 s each on one H100."]}